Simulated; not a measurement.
{"formula": "TaPd3", "space_group": "I4/mmm", "property": "an error bar on a formation energy", "method": {"name": "BEEF-vdW's ensemble, starting from the crystal as relaxed in r²SCAN", "program": "VASP 6.6.1", "settings": {"compare": "elements"}, "run_in": "BEEF-vdW", "as_run": ["Energies in BEEF-vdW, by VASP. Each spread is one standard deviation over its ensemble of functionals, with the structures and densities held.", "The crystal was relaxed again in BEEF-vdW, without spin, as its ground state had no moments, and its volume grew by 4.0%."], "by_quantity": ["formation energy: BEEF-vdW, with its ensemble's spread"], "in_general": "The crystal, its elements and competing phases are relaxed in BEEF-vdW, a trained functional with an ensemble of variants (Wellendorff et al., 2012). Of our 124 nonmagnetic compounds, 65% had a measured enthalpy within one spread. BEEF-vdW's formation enthalpies were 0.18 eV per atom too shallow for insulators, 0.12 for carbides, nitrides and borides, and about right for intermetallics. The spread misses errors that all variants share, as in NiO. VASP gives the energies, their parts, forces and stresses, and ASE makes the ensemble's members from the parts. Our own scripts step the structures to their minima, take differences between phases, and work out the members' spread and shares."}, "notes": ["Energies in BEEF-vdW, by VASP. Each spread is one standard deviation over its ensemble of functionals, with the structures and densities held.", "It wasn't set against any competing phase."], "structure": {"cell": {"a": 3.894, "c": 8.007}, "sites": [["Ta", "2a", 0, 0, 0], ["Pd", "2b", 0, 0, 0.5], ["Pd", "4d", 0, 0.5, 0.25]], "relaxed_in": "r²SCAN", "starting_structure": "a measured one from the Crystallography Open Database"}, "values": {"formation_energy_in_BEEF-vdW_in_eV_per_atom": -0.427, "spread_of_the_formation_energy_over_BEEF-vdW's_ensemble_in_eV_per_atom": 0.088}, "notes_on_the_results": {"notes": ["The crystal was relaxed again in BEEF-vdW, without spin, as its ground state had no moments, and its volume grew by 4.0%.", "Formation energy: −0.427 eV per atom, with a spread of 0.088, from bcc Ta (space group Im-3m) and fcc Pd (space group Fm-3m, ferromagnetic in BEEF-vdW, unlike the real metal)."], "on_the_method": {"uncertainty_of_the_calculation": {"formation energy": "0.09 eV per atom"}}}, "run_times": {"this_calculation": ["VASP, BEEF-vdW single point (4 atoms, 75 k-points, light settings): 44 s on 16 vCPUs (AMD EPYC).", "The learned potential PET-OMat, finite-difference Hessian to precondition DFT's relaxation, 2 runs (4 atoms): 10 to 12 s each on 4 vCPUs (AMD EPYC).", "VASP, BEEF-vdW relaxation, 2 runs (4 atoms): 1.8 min (400 k-points, 4 steps) and 6.4 min (2,025 k-points, 3 steps) on 16 vCPUs (AMD EPYC).", "VASP, BEEF-vdW single point with its error ensemble, 3 runs: from 25 s (1 atom, 19×19×19 k-mesh) to 78 s (4 atoms, 2,025 k-points) on 16 vCPUs, summing to 2.5 min.", "Together these used 3.1 vCPU-hours."]}}